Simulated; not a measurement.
{"formula": "Rb2Ga3", "space_group": "I4/mmm", "property": "relaxed structure and formation energy", "method": {"name": "r²SCAN", "program": "dft", "known_error": "On alloys and other crystals with few anions or none in our tests, it missed measured formation enthalpies by 0.05 eV per atom and volumes by 1.5% on average. Its competing phases and elements may have used any of our builds. Put on one zero, their energies agreed within 0.13 meV per atom in nine of ten, but about one magnetic run in fifty ended in another state."}, "notes": ["A learned potential took the relaxation's first steps, and DFT finished it. No distortion of lower symmetry was looked for, except any that an order of spins or orbitals brings, so the crystal may be unstable against one.", "The hull is built from a list of measured and predicted phases of these elements, in the same method. Most of those were relaxed by a learned potential and then loosely by DFT, which in a few left the potential's cell as it was.", "A label such as Rb1 counts that element's sites, in the structure's order.", "The formation energy is relative to bcc Rb and α-Ga.", "Our list of phases has no other structure of this formula, so none was compared."], "caution": "Some of these results are doubtful; see the notes after them.", "values": {"formation_energy_eV_per_atom": -0.209, "energy_above_hull_meV_per_atom": 0, "cohesive_energy_eV_per_atom": 2.21, "band_gap_eV": 0.34, "gap_is_direct": false, "least_direct_gap_eV": 0.41, "density_g_per_cm3": 4.28, "volume_Å3_per_atom": 29.51, "magnetic_order": "none", "dimensions_of_bonding": 3, "is_polar": false, "nearest_neighbours_Å": {"Ga–Ga": 2.55, "Rb–Rb": 3.41, "Rb–Ga": 3.59}, "neighbours": {"Rb1": "8 Ga (4 at 3.59 and 4 at 4.08 Å) and 4 Rb at 3.77 Å", "Rb2": "5 Rb (1 at 3.41 and 4 at 3.77 Å) and 9 Ga (8 at 3.75 and 1 at 4.02 Å)", "Ga1": "4 Ga at 2.72 Å and 5 Rb (4 at 3.59 and 1 at 4.02 Å)", "Ga2": "5 Ga (1 at 2.55, 2 at 2.56 and 2 at 2.72 Å) and 6 Rb (4 at 3.75 and 2 at 4.08 Å) [1 more Ga at 3.61 Å]"}, "lowest_mixture_of_other_formulas": [{"formula": "Rb8Ga11", "space_group": "R-3c", "share_of_atoms": 0.877, "formation_energy_eV_per_atom": -0.193, "structure_is_by_analogy": true}, {"formula": "RbGa3", "space_group": "I-4m2", "share_of_atoms": 0.123, "formation_energy_eV_per_atom": -0.226, "structure_is_from": "the Materials Project"}], "energy_above_that_mixture_meV_per_atom": -13}, "structure": {"cell": {"a": 6.167, "c": 15.518}, "sites": [["Rb", "4d", 0, 0.5, 0.25], ["Rb", "4e", 0, 0, 0.3901], ["Ga", "4e", 0, 0, 0.1311], ["Ga", "8i", 0.2931, 0, 0]], "relaxed_in": "r²SCAN", "before_relaxation": {"source": "a calculated one, made by putting other elements into a structure from the Materials Project or the Crystallography Open Database and relaxing it with the learned potential PET-OMat", "space_group": "I4/mmm", "cell": {"a": 6.294, "c": 15.722}, "sites": [["Rb", "4d", 0, 0.5, 0.25], ["Rb", "4e", 0, 0, 0.3919], ["Ga", "4e", 0, 0, 0.1309], ["Ga", "8i", 0.2912, 0, 0]]}}, "notes_on_the_results": {"notes": ["With a gap as narrow as this crystal's, r²SCAN can put the wrong valley lowest, as it does in Ge.", "The relaxed crystal is itself among the listed phases, one built by analogy with a form of Rb₂In₃.", "No moments survive from a start with parallel spins.", "The band gap is indirect, from the zone-boundary point k = (0.5, 0.5, 0) to a point near k = (0.57, 0.43, 0). At their nearest, the two edges' k-points lie 0.10 Å⁻¹ apart. The least direct gap lies at a point near k = (0.54, 0.46, 0). Here k is in the reciprocal axes of the conventional cell.", "In r²SCAN, a gap as narrow as this crystal's is often half the real one, or less."]}, "run_times": {"relaxation_and_ground_state": ["r²SCAN single point, 4 runs (10 atoms): from 3 s (36 k-points, light settings) to 6 s (32 k-points, spin-polarised) on 4 vCPUs (AMD EPYC), summing to 19 s.", "r²SCAN relaxation (10 atoms, 75 k-points, 5 steps): 16 s on 4 vCPUs (Intel Xeon).", "r²SCAN single point with band energies, 4 runs (10 atoms, 75 k-points): from 7 s (bands at 23 k-points) to 11 s (bands at 59 k-points) on 4 vCPUs (AMD EPYC), summing to 34 s.", "Together these used 4.6 vCPU-minutes."]}}